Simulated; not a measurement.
{"formula": "YbRhF6", "space_group": "Fm-3m", "property": "magnetic ground state among collinear orders", "method": {"name": "r²SCAN", "program": "dft", "known_error": "On compounds of Ce, Yb and the actinides in our tests, it told rightly whether a magnet has a net moment or is an antiferromagnet in 29 of 41, and gave moments to 30 of 43 that have no magnetic order. Its competing phases and elements may have used any of our builds. Put on one zero, their energies agreed within 0.13 meV per atom in nine of ten, but about one magnetic run in fifty ended in another state."}, "notes": ["The moments are spins alone, and a site's is that within a sphere whose radius is about 0.4 of its atom's shortest bond.", "The values with spin–orbit coupling rest on a further run, with no atom moved and the spins started along c. All the others leave it out.", "r²SCAN binds trivalent Yb too weakly, by about 0.6 eV for each Yb atom beyond its usual error, and divalent YbCl₂ by 0.4, in our tests against measurement. It also puts Yb's filled 4f levels too high, which narrows the gap of a compound of divalent Yb or closes it.", "Beside the open 4f shell of trivalent Ce, Eu or Yb, the gap in r²SCAN usually opens at the 4f levels, and was 4 to 8 times too narrow in our tests on five oxides."], "caution": "Some of these results are doubtful; see the notes after them.", "structure": {"cell": {"a": 8.203}, "sites": [["Yb", "4a", 0, 0, 0], ["Rh", "4b", 0.5, 0.5, 0.5], ["F", "24e", 0.2602, 0, 0]], "relaxed_in": "r²SCAN", "starting_structure": "a calculated one from the Open Quantum Materials Database"}, "values": {"magnetic_order": "ferromagnetic", "kind_of_order_is_decided_in_this_method": false, "net_moment_μB_per_formula_unit": 1.0, "magnetisation_T": 0.084, "site_moments_μB": {"Yb": 0.92, "Rh": 0.04}, "with_spin_orbit": {"sizes_of_spin_moments_μB": {"Yb": 0.84}, "net_spin_moment_μB_per_formula_unit": 0.91}, "without_it_on_the_same_k_points": {"sizes_of_spin_moments_μB": {"Yb": 0.92}, "net_spin_moment_μB_per_formula_unit": 1.0}, "list_of_orders_from_another_structure_or_filling": [{"order": "spins opposed in 2/3 of the Yb–Yb pairs at 5.79 Å", "energy_meV_per_magnetic_atom": -0.2}, {"order": "parallel spins", "energy_meV_per_magnetic_atom": 0}, {"order": "spins opposed in all of the Yb–Yb pairs at 5.79 Å", "energy_meV_per_magnetic_atom": 0.9}, {"order": "spins opposed in 1/3 of the Yb–Yb pairs at 5.79 Å", "energy_meV_per_magnetic_atom": 1.0}]}, "ground_state": {"method": "r²SCAN", "program": "dft", "energy_above_hull_meV_per_atom": 67}, "notes_on_the_results": {"notes": ["By their coarse meshes of k-points, the list's energies can be several meV off.", "The runs in the list of orders had another structure, spin state or filling of the orbitals than the ground state, so their energies don't measure the coupling of its spins.", "Another structure of this formula, one built by analogy with a form of CaRhF₆, in space group R-3, lies 19 meV per atom below the crystal.", "The magnetic order is undecided, since the lowest states are too close to rank with confidence. One of them has opposed spins and no net moment, and the values are for another.", "No state is clearly lower than this one, of those found from 12 collinear starts. The list's distances and energies, per Yb, are from rougher runs with fewer k-points, on one structure close to the final one. With the two compared states relaxed and with the full k-points, the best other state lies 0.2 meV per Yb lower. That is so slight that parallel spins are shown by convention.", "Parallel spins gain 388 meV per Yb on leaving the crystal's symmetry, under which the electrons share a degenerate level's orbitals equally. That comes from filling some of those orbitals rather than others, together with the distortion, and mostly from the filling if the atoms hardly move.", "Spin–orbit coupling, which the search of orders leaves out, splits an f shell's levels by itself, so the real crystal may gain nothing by distorting.", "A distortion to a lower symmetry strains the crystal by up to 0.5%, which is averaged out in the structure that is given."]}}